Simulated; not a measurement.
{"formula": "Ca2Fe2O5", "space_group": "Pnma", "property": "relaxed structure and ground state", "method": {"name": "vdW-DF2", "program": "VASP 6.6.1", "in_general": "The crystal is relaxed with density functional theory in VASP, a plane-wave PAW code, using vdW-DF2, a nonlocal van der Waals functional, with spin. DFT starts from a learned potential's guess (PET-MAD or PET-OMat) where that lies near the starting structure, and from the starting structure too where the guess goes far. A few collinear magnetic orders are tried wherever a moment survives, and the relaxation keeps the starting symmetry unless such an order lowers it. All this is at 0 K, for perfectly ordered crystals, without zero-point energy, spin–orbit coupling or a Hubbard U. VASP gives the energies, forces and stresses, and our own optimiser moves the atoms and the cell, with the stress corrected for the finite cutoff.", "caveats": ["This functional's exchange is a GGA's, which makes a magnetic insulator's gap far too narrow, or closes it. In our test rev-vdW-DF2 gave NiCl₂ 1.0 eV, where HSE06 gave 4.2."]}, "notes": ["This functional's exchange is a GGA's, which makes a magnetic insulator's gap far too narrow, or closes it. In our test rev-vdW-DF2 gave NiCl₂ 1.0 eV, where HSE06 gave 4.2."], "structure": {"cell": {"a": 5.582, "b": 15.025, "c": 5.639}, "sites": [["Ca", "8d", 0.0415, 0.1112, 0.4841], ["Fe", "4a", 0, 0, 0], ["Fe", "4c", 0.0547, 0.25, 0.9421], ["O", "4c", 0.3948, 0.25, 0.8668], ["O", "8d", 0.0321, 0.6417, 0.9179], ["O", "8d", 0.2151, 0.5204, 0.285]], "relaxed_in": "vdW-DF2", "starting_structure": "a measured one from the Crystallography Open Database", "before_relaxation": {"space_group": "Pnma", "cell": {"a": 5.425, "b": 14.784, "c": 5.593}, "sites": [["Ca", "8d", 0.0184, 0.1079, 0.4769], ["Fe", "4a", 0, 0, 0], ["Fe", "4c", 0.0538, 0.25, 0.9346], ["O", "4c", 0.4035, 0.25, 0.8797], ["O", "8d", 0.0267, 0.641, 0.9226], ["O", "8d", 0.2371, 0.5162, 0.2625]]}}, "values": {"volume_Å3_per_atom": 13.14, "density_g_per_cm3": 3.82, "formation_energy_eV_per_atom": -2.436, "band_gap_eV": 0.3, "least_direct_gap_eV": 0.35, "magnetic_order": "antiferromagnetic", "net_spin_moment_μB_per_formula_unit": 0.0, "largest_atomic_spin_moment_μB": 3.48}, "measured": ["Measured at 300 K: a = 5.425 Å, b = 14.784 Å and c = 5.593 Å (Kagomiya et al., Physical Chemistry Chemical Physics, 2017; COD 7229416). The relaxed volume is 5.4% larger. In the measured cell, the relaxed fractional coordinates put every atom within 0.19 Å of its measured place."], "notes_on_the_results": {"notes": ["Relaxed Ca₂Fe₂O₅: space group Pnma, 36 atoms in the primitive cell, 13.14 Å³ per atom, 3.82 g/cm³", "Neighbours: Ca has 6 O at 2.35 to 2.57 Å [1 more O at 3.09 Å]. Fe1 has 6 O (2 at 2.02, 2 at 2.03 and 2 at 2.19 Å) [FeO₆ octahedron]. Fe2 has 4 O (2 at 1.87, 1 at 1.95 and 1 at 1.96 Å) [FeO₄ tetrahedron, angles 105 to 121°]. O1 has 2 Fe at 1.95 and 1.96 Å (130° apart) and 2 Ca at 2.39 Å. O2 has 2 Fe at 1.87 and 2.19 Å and 2 Ca at 2.35 and 2.45 Å. O3 has 2 Fe at 2.02 and 2.03 Å (156° apart) and 3 Ca (1 at 2.37, 1 at 2.47 and 1 at 2.57 Å). The shortest Ca–Fe distance is 3.06 Å, Ca–Ca 3.38 Å and Fe–Fe 3.53 Å.", "Formation energy: −2.436 eV per atom, from fcc Ca (space group Fm-3m), ferromagnetic bcc Fe (space group Im-3m) and O₂ molecules.", "Magnetism: antiferromagnetic, with no net moment. Spins are opposed in all of the Fe2–Fe2 pairs at 3.53 Å and in all of the Fe1–Fe2 pairs at 3.78 Å. The spins form alternating (120) layers, 2.2 Å apart. The pairs that O bridges at over 140° are Fe–O–Fe at 3.97 Å (156°), all opposed. The moments within atomic spheres, whose radii are about 0.4 of each atom's shortest bond and so grow with it, are Fe1 ±3.48, Fe2 ±3.27, O2 ±0.13 μB.", "This is the lowest state found from 40 collinear starts. On one structure close to the final one, rougher runs with fewer k-points give the states these energies in meV per Fe, by the share of pairs that are opposed: this order (all of Fe2–Fe2 at 3.53 Å, all of Fe1–Fe2 at 3.78 Å and all of Fe1–Fe1 at 3.97 Å), −300; all of Fe2–Fe2 at 3.53 Å, none of Fe1–Fe2 at 3.78 Å and all of Fe1–Fe1 at 3.97 Å, −158; half of Fe2–Fe2 at 3.53 Å, half of Fe1–Fe2 at 3.78 Å and half of Fe1–Fe1 at 3.97 Å, −148; parallel, 0. With each relaxed and with the full k-points, this state lies 235 meV per Fe below parallel spins. The list leaves out further states, from −139 up. In the list, the states at −148 and 0 are metals.", "Band gap (vdW-DF2): 0.30 eV, indirect, from the zone-boundary point k = (0, 0, 0.5) to the zone-boundary point k = (0.5, 0, 0). The least direct gap is 0.35 eV, at the zone-boundary point k = (0, 0, 0.5). Here k is in the reciprocal axes of the conventional cell."]}, "run_times": {"this_calculation": ["The learned potential PET-OMat, first guess at the structure, which DFT may not use (36 atoms): 10 s on 4 vCPUs (AMD EPYC).", "VASP, vdW-DF2 single point, 46 runs: from 3.7 min (36 atoms, 18 k-points, spin-polarised, light settings) to 40 min (72 atoms, 16 k-points, spin-polarised, light settings) on 32 vCPUs, summing to 7.3 h.", "The learned potential PET-OMat, finite-difference Hessian to precondition DFT's relaxation, 4 runs (36 atoms): 11 to 17 s each on 4 vCPUs, summing to 57 s.", "VASP, vdW-DF2 relaxation, 4 runs (36 atoms, spin-polarised): from 43 min (24 k-points, 8 steps) to 8.7 h (50 k-points, 15 steps) on 32 vCPUs, summing to 13 h.", "VASP, vdW-DF2 single point with band energies (36 atoms, 50 k-points, bands at 148 k-points, spin-polarised): 2.4 h on 32 vCPUs (AMD EPYC).", "Together these used 724 vCPU-hours."]}}